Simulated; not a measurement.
{"formula": "Rb3Cu3P2", "space_group": "R-3m", "property": "spin–orbit splittings at the band edges", "method": {"name": "r²SCAN with spin–orbit coupling", "program": "dft", "known_error": "In our tests on 11 semiconductors with no atom heavier than tellurium, r²SCAN's split-off energies were typically 5% under the measured ones (in Carrier and Wei, arXiv:cond-mat/0403409), while its gaps are usually too narrow, and its spin splittings have had only one test against measurement (Sakano et al., arXiv:1205.3005)."}, "notes": ["The bands, and so the gap, were made self-consistent with spin–orbit coupling, with no atom moved.", "The crystal has an inversion, which with time reversal keeps every level twofold, so no band's spins are split.", "Coordinates of k are in the reciprocal axes of the conventional cell.", "The remaining notes are on the crystal's structure and ground state.", "The gap in r²SCAN+rVV10 is typically 20 to 30% too narrow, by our tests."], "structure": {"cell": {"a": 5.862, "c": 20.127}, "sites": [["Rb", "3a", 0, 0, 0], ["Rb", "6c", 0, 0, 0.4087], ["Cu", "9d", 0.5, 0, 0.5], ["P", "6c", 0, 0, 0.2388]], "relaxed_in": "r²SCAN+rVV10", "starting_structure": "a calculated one, made by putting other elements into a structure from the Materials Project or the Crystallography Open Database and relaxing it with the learned potential PET-OMat"}, "values": {"r²SCAN_gap_without_the_coupling_eV": 1.59, "r²SCAN_gap_with_the_coupling_eV": 1.59, "valence_top_at": "zone-boundary point k = (0, 0.5, 1)", "conduction_bottom_at": "zone-boundary point k = (0, 0.5, 1)", "valence_spin_splitting_meV": 0, "valence_spin_splitting_coefficient_α_eV_Å": 0, "conduction_spin_splitting_meV": 0, "conduction_spin_splitting_coefficient_α_eV_Å": 0}, "ground_state": {"method": "r²SCAN+rVV10", "program": "dft", "energy_above_hull_meV_per_atom": 0, "magnetic_order": "none"}, "notes_on_the_results": {"notes": ["Without the coupling, neither edge is a threefold level that lies clear of the other bands, so no split-off energy is given."]}, "run_times": {"this_property": ["r²SCAN single point, 2 runs (8 atoms): 8 s (4×4×4 k-mesh) and 13 s (200 k-points) on 4 vCPUs (Intel Xeon).", "r²SCAN single point with band energies, 2 runs (8 atoms, 4×4×4 k-mesh): 11 s (bands at 25 k-points) and 17 s (bands at 48 k-points) on 4 vCPUs (Intel Xeon).", "r²SCAN+SOC single point with band energies (8 atoms, 4×4×4 k-mesh, with a search for the band edges over many further k-points): 9 s on 16 vCPUs (AMD EPYC).", "Together these used 5.7 vCPU-minutes."]}}